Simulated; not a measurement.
{"formula": "VO3H", "space_group": "P2_1/m", "property": "relaxed structure and formation energy", "method": {"name": "r²SCAN+rVV10", "program": "dft", "known_error": "On layered crystals in our tests, it missed measured formation enthalpies by 0.08 eV per atom and volumes by 1.9% on average. Its competing phases and elements may have used any of our builds. Put on one zero, their energies agreed within 0.13 meV per atom in nine of ten, but about one magnetic run in fifty ended in another state."}, "notes": ["A learned potential took the relaxation's first steps, and DFT finished it. No distortion of lower symmetry was looked for, except any that an order of spins or orbitals brings, so the crystal may be unstable against one.", "The hull is built from a list of measured and predicted phases of these elements, in the same method. Most of those were relaxed by a learned potential and then loosely by DFT, which in a few left the potential's cell as it was.", "In our tests the cohesive energies of 22 transition metals missed by 0.4 eV per atom on average, and a compound carries its elements' errors in proportion.", "The formation energy leaves out zero-point energy, which matters with so much hydrogen.", "A label such as V1 counts that element's sites, in the structure's order.", "The formation energy is relative to bcc V, O₂ molecules and H₂ molecules.", "In our tests on thirteen oxides of pentavalent V, the gap in r²SCAN was from 13% narrower than the measured one to 30% wider, and more often wider."], "caution": "Some of these results are doubtful; see the notes after them.", "values": {"formation_energy_eV_per_atom": -2.056, "energy_above_hull_meV_per_atom": 19, "cohesive_energy_eV_per_atom": 5.22, "band_gap_eV": 2.3, "gap_is_direct": false, "least_direct_gap_eV": 2.44, "density_g_per_cm3": 3.2, "volume_Å3_per_atom": 10.37, "magnetic_order": "none", "dimensions_of_bonding": 2, "is_polar": false, "nearest_neighbours_Å": {"O–H": 1.0, "V–O": 1.59}, "neighbours": {"V1": "6 O (1 at 1.59, 4 at 1.86 to 1.91 and 1 at 2.31 Å) [VO₆ octahedron, uneven bonds, angles 72 to 105°]", "V2": "5 O at 1.60 to 1.98 Å [distorted VO₅ square pyramid]", "O1": "1 H at 1.45 Å (bonded to another atom) and 3 V (2 at 1.89 and 1 at 2.31 Å, the nearest two 125° apart)", "O2": "3 H (2 at 1.00 and 1 at 1.04 Å)", "O3 and O6": "1 V at 1.59 to 1.60 Å", "O4": "2 V at 1.73 and 1.91 Å (113° apart)", "O5": "3 V (1 at 1.86, 1 at 1.92 and 1 at 1.98 Å)", "H1": "1 O at 1.04 Å, facing 1 O at 1.45 Å (O–H···O 178°)", "H2": "1 O at 1.00 Å, facing 1 O at 1.64 Å (O–H···O 160°)"}, "shortest_distances_of_other_pairs_Å": {"V–V": 3.04}, "lowest_mixture_of_other_formulas": [{"formula": "V2O5", "space_group": "P4/n", "share_of_atoms": 0.7, "formation_energy_eV_per_atom": -2.507, "structure_is_from": "our own calculations"}, {"formula": "H2O", "space_group": "R-3", "share_of_atoms": 0.3, "formation_energy_eV_per_atom": -1.067, "structure_is_from": "the Materials Project"}], "energy_above_that_mixture_meV_per_atom": 19}, "structure": {"cell": {"a": 4.9, "b": 8.516, "c": 8.118, "beta": 113.31}, "sites": [["V", "2e", 0.1327, 0.25, 0.0741], ["V", "4f", 0.2801, 0.5537, 0.8103], ["O", "2e", 0.6293, 0.25, 0.2637], ["O", "2e", 0.628, 0.25, 0.57], ["O", "2e", 0.7997, 0.25, 0.9305], ["O", "4f", 0.086, 0.1017, 0.2381], ["O", "4f", 0.3193, 0.0901, 1.001], ["O", "4f", 0.2924, 0.0555, 0.6535], ["H", "2e", 0.6246, 0.25, 0.4409], ["H", "4f", 0.5186, 0.1581, 0.5908]], "relaxed_in": "r²SCAN+rVV10", "before_relaxation": {"source": "a calculated one from the Alexandria database", "space_group": "P2_1/m", "cell": {"a": 5.141, "b": 9.047, "c": 8.347, "beta": 104.06}, "sites": [["V", "2e", 0.1195, 0.25, 0.0487], ["V", "4f", 0.332, 0.5607, 0.8289], ["O", "2e", 0.5666, 0.25, 0.2397], ["O", "2e", 0.5755, 0.25, 0.5433], ["O", "2e", 0.8681, 0.25, 0.8899], ["O", "4f", 0.0047, 0.1094, 0.1901], ["O", "4f", 0.3402, 0.0948, 0.9953], ["O", "4f", 0.3567, 0.0376, 0.668], ["H", "2e", 0.5602, 0.25, 0.4159], ["H", "4f", 0.4931, 0.1592, 0.5838]]}}, "notes_on_the_results": {"notes": ["The crystal's relaxation moved far from the starting structure.", "Through its 6 O, V1 shares edges with 2 V, and corners with 4 V (V–O–V 113 to 145°). Through its 5 O, V2 shares edges with 2 V, and corners with 3 V (V–O–V 113 to 145°).", "The strongest bonds, judged by their lengths, form layers and separate H₃O groups, and the shortest contact between those is O–H at 1.45 Å. Between atoms other than H it is O–O at 2.49 Å.", "The V₂O₅ in the mixture lies 13 meV per atom below a measured form, which is in space group Pmmn (COD 2020756).", "Another structure of this formula, one from the Materials Project in space group P1, lies 11 meV per atom above the crystal.", "No moments survive from a start with parallel spins.", "The band gap is indirect, from Γ to the zone-boundary point k = (0.5, 0, −0.5). The least direct gap lies at a point near k = (0.35, 0, −0.08). Here k is in the reciprocal axes of the conventional cell."]}, "run_times": {"relaxation_and_ground_state": ["The learned potential PET-OMat, first guess at the structure, which DFT may not use (30 atoms): 17 s on 4 vCPUs (AMD EPYC).", "r²SCAN+rVV10 single point (30 atoms, 36 k-points, spin-polarised): 15 s on 16 vCPUs (Intel Xeon).", "r²SCAN+rVV10 relaxation, 3 runs (30 atoms): from 5 s (36 k-points, 2 steps) to 33 s (36 k-points, 15 steps) on 16 vCPUs (Intel Xeon), summing to 62 s.", "r²SCAN+rVV10 single point with band energies, 2 runs (30 atoms, 36 k-points): 10 s (bands at 55 k-points) and 14 s (bands at 83 k-points) on 16 vCPUs (Intel Xeon).", "Together these used 28 vCPU-minutes."]}}